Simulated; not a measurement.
{"formula": "Ni14GaAl", "space_group": "P4/mmm", "property": "plasma frequency and Fermi velocity", "method": {"name": "r²SCAN", "program": "The DFT code and BoltzTraP2 26.3.1", "known_error": "In our tests on 28 metals, its plasma frequencies missed the measured ones by 13% in the median and were mostly too high, most of all in the magnets Fe and FeSn, at 1.7 and 2.6 times the measured."}, "notes": ["BoltzTraP2 interpolated the bands from 1869 irreducible k-points. The sums over the Fermi surface are at 300 K, without spin–orbit coupling. The plasma frequency is Drude's, unscreened. All electrons are taken to have one mean free path λ, which isn't calculated. Correlations that make electrons heavier are left out.", "These are the figures of the magnetic order that is given, and can change much with that order.", "The remaining notes are on the crystal's structure and ground state.", "r²SCAN can give a metal moments that are too large, or that the real one lacks, and can choose the wrong order."], "values": {"plasma_frequency_eV": 4.59, "rms_fermi_velocity_1e5_m_per_s": 2.87, "resistivity_times_mean_free_path_1e-16_ohm_m2": 9.73, "lowest_plasma_frequency_eV": 4.17, "highest_plasma_frequency_eV": 4.78, "resistivity_times_mean_free_path_along_best_axis_1e-16_ohm_m2": 9.04, "resistivity_times_mean_free_path_along_worst_axis_1e-16_ohm_m2": 11.4, "spin_polarisation_of_current_percent": 54}, "structure": {"cell": {"a": 4.963, "c": 7.013}, "sites": [["Ni", "1a", 0, 0, 0], ["Ni", "1c", 0.5, 0.5, 0], ["Ni", "2e", 0, 0.5, 0.5], ["Ni", "2f", 0, 0.5, 0], ["Ni", "8r", 0.2504, 0.2504, 0.2446], ["Ga", "1b", 0, 0, 0.5], ["Al", "1d", 0.5, 0.5, 0.5]], "relaxed_in": "r²SCAN", "starting_structure": "a calculated one from the Alexandria database"}, "ground_state": {"method": "r²SCAN", "program": "dft", "energy_above_hull_meV_per_atom": 23, "magnetic_order": "ferromagnetic"}, "notes_on_the_results": {"notes": ["The plasma frequency is 4.78 eV in the ab plane and 4.17 along c, with a root mean square of 4.59.", "The resistivity times λ is 9.04 × 10⁻¹⁶ Ω m² in the ab plane and 11.4 along c, with a harmonic mean of 9.73.", "The mean plasma frequency is 4.03 eV for the majority spin and 2.20 eV for the minority spin, which add in squares. In these sums the two spins have 0.15 and 0.91 states per eV and atom, with root-mean-square velocities of 6.66 and 1.48 × 10⁵ m/s. With one relaxation time, the current's spin polarisation is 54%, in favour of the majority spin."]}, "run_times": {"this_property": ["r²SCAN single point with band energies, 21 runs (16 atoms, 1,210 k-points, spin-polarised): from 24 s (bands at 60 k-points) to 2.9 min (bands at 160 k-points) on 16 vCPUs, summing to 23 min.", "BoltzTraP2, band interpolation and Boltzmann transport, 5 runs (16 atoms, 24 bands): from 14 s (60 irreducible k-points) to 41 s (1,869 irreducible k-points) on 4 vCPUs (AMD EPYC), summing to 1.8 min.", "Together these used 6.2 vCPU-hours."]}}